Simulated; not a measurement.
{"formula": "Sr4SiAs4", "space_group": "P4_2/nmc", "property": "orbital make-up of the electronic states", "method": {"name": "r²SCAN+rVV10, with Löwdin's projections of the states", "program": "our DFT code", "known_error": "In our tests on 61 crystals, our DFT code and VASP agreed within 0.05 eV on a centre and 1 point on a share nine times in ten, but another choice of orbitals often changes a share by 10 to 60% of itself, and typically moves a centre by 0.1 eV, or by 0.3 for an early metal's d and 0.7 for a metal's p."}, "notes": ["Our DFT code projects the states on free atoms' orbitals, made orthogonal by Löwdin's method, and our own script averages over energy, so counts and shares are approximate.", "A shell's centre is the mean energy of the middle 80% of its filled states, over all its element's atoms, and its marks are the means around their 10% and 90% points. Its count includes its share of the bonds, so a formally empty shell has one too.", "Energies are from the valence-band top, and states are counted down to −17 eV. A shell may have gaps between its marks, so its centre is a mean and needn't be a level. Weight in a distant band can pull a mark far out, and the centre too.", "The shares of the highest filled and the lowest empty state are means over any states that are degenerate with them. Those within 0.3 eV can differ, since a flatter band nearby can outweigh that state.", "The rest of the states lies in shells that aren't named, such as most elements' outer s, or in no orbital, as between the atoms. Most metals' empty p shells aren't projected on, so their neighbours' counts and shares take in part of that weight.", "The empty d shell of Sr is projected on for the shares, and not for the counts.", "The d shell of Sr is wide enough to take in part of the neighbours' states, so its weight in the filled states can be too high."], "caution": "The crystal's structure or ground state is in some doubt; see the notes after the results.", "structure": {"origin_choice": 2, "cell": {"a": 8.884, "c": 6.505}, "sites": [["Sr", "8g", 0.25, 0.0184, 0.5661], ["Si", "2a", 0.75, 0.25, 0.75], ["As", "8g", 0.25, 0.5248, 0.0487]], "relaxed_in": "r²SCAN+rVV10", "starting_structure": "a calculated one from the Alexandria database"}, "values": {"filled_shells": {"Si 3p": {"electrons_per_atom": 2.6, "centre_eV": null, "lower_mark_eV": null, "upper_mark_eV": -2.9}, "As 4s": {"electrons_per_atom": 1.7, "centre_eV": -9.81, "lower_mark_eV": -11.3, "upper_mark_eV": -6.1}, "As 4p": {"electrons_per_atom": 4.6, "centre_eV": -1.59, "lower_mark_eV": -3.8, "upper_mark_eV": -0.4}}, "shares_within_0.3_eV_of_the_valence_band_top_percent": {"As 4p": 83, "Sr 4d": 14, "As 4s": 1, "the rest": 3}, "shares_within_0.3_eV_of_the_conduction_band_bottom_percent": {"Sr 4d": 64, "As 4p": 17, "Si 3p": 3, "As 4s": 2, "the rest": 14}, "shares_of_the_highest_filled_state_percent": {"As 4p": 86, "Sr 4d": 9, "As 4s": 1, "the rest": 4}, "shares_of_the_lowest_empty_state_percent": {"Sr 4d": 64, "As 4p": 17, "Si 3p": 2, "As 4s": 1, "the rest": 15}}, "ground_state": {"method": "r²SCAN+rVV10", "program": "our DFT code", "energy_above_hull_meV_per_atom": 31, "magnetic_order": "none"}, "notes_on_the_results": {"notes": ["Part of Si 3p lies far down, among the s bands, which pull its lower mark down to −10.0 eV, and can pull its centre too, which comes out at −5.05 eV, so neither is given as a value.", "The remaining notes are on the crystal's structure and ground state.", "The crystal lies 31 meV per atom above another structure of this formula, one from the Materials Project in space group P-43n.", "At its size, the gap in r²SCAN+rVV10 is typically 20 to 40% too narrow, by our tests, and can be under half the real one."]}, "run_times": {"this_property": ["Our DFT code, r²SCAN+rVV10 single point with density of states, 2 runs (18 atoms, 80 k-points, 441-point k-mesh for the density of states): 37 to 39 s each on 16 vCPUs (AMD EPYC).", "Of these, the runs added for the analysis of the shells (methods run: r²SCAN+rVV10) used 10 vCPU-minutes.", "Of these, the runs added for the analysis of the band edges (methods run: r²SCAN+rVV10) used 9.9 vCPU-minutes.", "A calculation may also rest on runs that weren't added for it."]}}